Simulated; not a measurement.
{"formula": "Sr2CaMoO6", "space_group": "P2_1/c", "property": "point defect", "of": {"defect": "Co on Mo's site"}, "method": {"name": "HSE06 supercell at one k-point, with the atoms held where r²SCAN left them after a search in PBEsol, and corrected for its size", "program": "VASP 6.6.1, with our DFT code for the band gap and the permittivities, and pydefect 0.10.1 for the correction", "known_error": "Twelve levels of V to Ni in five semiconductors, none an oxide or halide, lay 0.2 eV too near the valence band on average and up to 0.75."}, "notes": ["Charges from +1 to −3 were calculated, in a supercell of 80 atoms whose images lie 11.5 Å apart. There, at one mean-value k-point, away from Γ, VASP relaxed 23 defect structures with PBEsol, and then, with r²SCAN, the best at each charge that the defect held. A relaxation stops, often at its first step in the second functional, once it is predicted to gain under 4 meV more in the first or 8 meV in the second, and that gain is counted. One that runs out of steps may have up to 50 meV left. The size correction (after Kumagai and Oba) uses a static permittivity of 21 to 25 by axis.", "VASP then ran HSE06 on five of the defect's structures and on the perfect cell, with the atoms held. Those are the states that were stable in r²SCAN or might become so, with any other spin that lay lowest in PBEsol but that neither of the two could hold, and the hybrid hasn't tested any other charge. The valence-band top is the perfect cell's highest level, moved by r²SCAN's step from its k-point to the true top, and the gap of 3.8 eV is HSE06's by our DFT code.", "Where Co has a partly filled d or f shell, its levels are less sure, since its structures and spins come from semilocal functionals, and a hybrid too can misplace such a shell.", "Only the nearest neighbours are listed, so longer bonds may be left out.", "The remaining notes are on the crystal's structure and ground state.", "The gap in r²SCAN is typically 20 to 30% too narrow, by our tests."], "caution": "Some of these results are doubtful; see the notes after them.", "structure": {"cell": {"a": 5.749, "b": 5.871, "c": 9.979, "beta": 124.98}, "sites": [["Sr", "4e", 0.2583, 0.044, 0.7486], ["Ca", "2a", 0, 0, 0], ["Mo", "2d", 0.5, 0, 0.5], ["O", "4e", 0.191, 0.0268, 0.2733], ["O", "4e", 0.2714, 0.687, 0.04], ["O", "4e", 0.3644, 0.2322, 0.0475]], "relaxed_in": "r²SCAN", "starting_structure": "a measured one from the Crystallography Open Database"}, "values": {"host_band_gap_eV": 3.78, "stable_charges": [1, 0, -1, -2, -3], "transition_levels": [{"charges": "+1/0", "above_valence_band_eV": 0.75, "below_conduction_band_eV": 3.03}, {"charges": "0/-1", "above_valence_band_eV": 0.91, "below_conduction_band_eV": 2.87}, {"charges": "-1/-2", "above_valence_band_eV": 1.7, "below_conduction_band_eV": 2.09}, {"charges": "-2/-3", "above_valence_band_eV": 2.85, "below_conduction_band_eV": 0.94}]}, "ground_state": {"method": "r²SCAN", "program": "our DFT code", "energy_above_hull_meV_per_atom": 0, "magnetic_order": "none"}, "notes_on_the_results": {"notes": ["As the Fermi level rises through the gap, the defect's charge goes from +1 to 0, then −1, then −2, then −3. (+1/0) lies 0.75 eV above the valence-band top and 3.03 eV below the conduction-band bottom. (0/−1) lies 0.91 eV above the valence-band top and 2.87 eV below the conduction-band bottom. (−1/−2) lies 1.70 eV above the valence-band top and 2.09 eV below the conduction-band bottom. (−2/−3) lies 2.85 eV above the valence-band top and 0.94 eV below the conduction-band bottom.", "Counting from the valence-band top, the study from r²SCAN's energies, in the same gap, has (+1/0) at 0.99 eV; (0/−1) at 1.32 eV; (−1/−2) at 2.18 eV; (−2/−3) at 3.21 eV.", "At a charge of −3, it has 6 O at 1.95 Å, where Mo had 6 O at 1.92 Å. At a charge of −2, with one unpaired electron and 88% of the atoms' spin on one Co, it has 6 O at 1.89 to 1.94 Å, where Mo had 6 O at 1.92 Å. At a charge of −1, with two unpaired electrons and 91% of the atoms' spin on one Co, it has 6 O at 1.86 to 1.91 Å, where Mo had 6 O at 1.92 Å. At a charge of 0, with three unpaired electrons and 63% of the atoms' spin on one Co, it has 6 O at 1.82 to 1.92 Å, where Mo had 6 O at 1.92 Å. At a charge of +1, with four unpaired electrons and 45% of the atoms' spin on one Co, it has 6 O at 1.82 to 1.89 Å, where Mo had 6 O at 1.92 Å.", "At a charge of +1, HSE06 leaves a force of 2.8 eV/Å, net of any in the perfect cell, on an atom, so that state might gain up to some tenths of an eV by relaxing.", "The charge 0 is stable by only 0.08 eV, which is within this method's error, so it may not be stable at all. In the study in r²SCAN, the last hole at a charge of +1 is bound hardly more deeply, if at all, than one that traps itself in the perfect crystal, which gains 0.89 eV with its self-interaction avoided. So it may belong or pass to the host, and that charge may not be stable. In such a compound of Mo, HSE06's gap may be too wide as well as too narrow, and the levels' depths err with it."]}, "run_times": {"this_property": ["Our DFT code, r²SCAN single point (20 atoms, 36 k-points): 19 s on 4 vCPUs (AMD EPYC).", "Our DFT code, HSE06 single point with band energies (20 atoms, 36 k-points, bands at 6 k-points): 3.0 min on 16 vCPUs (AMD EPYC).", "Our DFT code, r²SCAN single point with band energies (20 atoms, 64 k-points, bands at 4 k-points): 29 s on 4 vCPUs (AMD EPYC).", "Our DFT code, r²SCAN DFPT Γ-point phonons, permittivity and Born charges with their ground state (20 atoms, 60 k-points, further k-points of its own for the field's response): 63 s on 16 vCPUs (AMD EPYC).", "pydefect, finite-size charge corrections, 29 runs: 2 to 3 s each on 4 vCPUs, summing to 66 s.", "Its runs, timed or not, include those on the perfect crystal, and the semilocal search for the defect's structures."]}}